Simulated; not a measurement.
{"formula": "Ba3Zn4Sn2", "space_group": "C2/m", "property": "relaxed structure and formation energy", "method": {"name": "r²SCAN", "program": "dft", "known_error": "On alloys and other crystals with few anions or none in our tests, it missed measured formation enthalpies by 0.05 eV per atom and volumes by 1.5% on average. Its competing phases and elements may have used any of our builds. Put on one zero, their energies agreed within 0.13 meV per atom in nine of ten, but about one magnetic run in fifty ended in another state."}, "notes": ["The values with spin–orbit coupling rest on a further run, with no atom moved and the spins started along c. All the others leave it out.", "The hull is built from a list of measured and predicted phases of these elements, in the same method. Most of those were relaxed by a learned potential and then loosely by DFT, which in a few left the potential's cell as it was.", "The states at the Fermi level are averaged over about 0.1 eV.", "A label such as Ba1 counts that element's sites, in the structure's order.", "The formation energy is relative to bcc Ba, hcp Zn and grey Sn.", "Our list of phases has no other structure of this formula, so none was compared.", "r²SCAN puts grey tin, the reference for Sn, about 0.1 eV per atom too far below white tin, the metal (against the real difference in Mehl et al., arXiv:2010.07168). So a metal's formation energy can be about 0.1 eV too high for each Sn atom, as our fit to measured intermetallics also finds, with a wide scatter. That changes its energy above the hull only where elemental Sn is a competing phase."], "caution": "Some of these results are doubtful; see the notes after them.", "structure": {"cell": {"a": 12.709, "b": 4.642, "c": 9.509, "beta": 99.33}, "sites": [["Ba", "2a", 0, 0, 0], ["Ba", "4i", 0.3349, 0, 0.334], ["Zn", "4i", 0.0533, 0, 0.3927], ["Zn", "4i", 0.2742, 0, 0.9464], ["Sn", "4i", 0.3879, 0, 0.7226]], "relaxed_in": "r²SCAN", "before_relaxation": {"source": "a guess, made by putting other elements into a known structure and scaling its cell", "space_group": "C2/m", "cell": {"a": 12.167, "b": 4.866, "c": 9.696, "beta": 109.1}, "sites": [["Ba", "2a", 0, 0, 0], ["Ba", "4i", 0.3273, 0, 0.3483], ["Zn", "4i", 0.0416, 0, 0.3721], ["Zn", "4i", 0.2756, 0, 0.9309], ["Sn", "4i", 0.395, 0, 0.728]]}}, "values": {"formation_energy_eV_per_atom": -0.468, "energy_above_hull_meV_per_atom": 65, "cohesive_energy_eV_per_atom": 2.53, "band_gap_eV": 0.0, "states_at_fermi_level_per_eV_per_atom": 0.43, "unenhanced_sommerfeld_coefficient_mJ_per_K2_per_mol_of_atoms": 1.02, "density_g_per_cm3": 5.47, "volume_Å3_per_atom": 30.75, "magnetic_order": "ferromagnetic", "kind_of_order_is_decided_in_this_method": true, "net_moment_μB_per_formula_unit": 0.71, "formation_energy_with_spin_orbit_eV_per_atom": -0.47, "band_gap_with_spin_orbit_eV": 0.0, "states_at_fermi_level_with_spin_orbit_per_eV_per_atom": 0.43, "dimensions_of_bonding": 3, "is_polar": false, "nearest_neighbours_Å": {"Zn–Zn": 2.63, "Zn–Sn": 2.72, "Ba–Zn": 3.59}, "neighbours": {"Ba1": "8 Zn (2 at 3.60, 4 at 3.66 and 2 at 3.69 Å) and 4 Sn at 3.63 Å", "Ba2": "8 Zn at 3.59 to 3.71 Å and 4 Sn (2 at 3.63 and 2 at 3.65 Å)", "Zn1": "1 Zn at 2.63 Å, 2 Sn at 2.72 Å and 6 Ba at 3.59 to 3.71 Å", "Zn2": "2 Zn at 2.65 Å, 1 Sn at 2.76 Å and 6 Ba (1 at 3.60, 3 at 3.64 and 2 at 3.66 Å)", "Sn": "3 Zn (2 at 2.72 and 1 at 2.76 Å) and 6 Ba (4 at 3.63 and 2 at 3.65 Å)"}, "lowest_mixture_of_other_formulas": [{"formula": "BaZnSn", "space_group": "P6_3/mmc", "share_of_atoms": 0.5, "formation_energy_eV_per_atom": -0.636, "structure_is_from": "the Materials Project"}, {"formula": "BaZn5", "space_group": "Cmcm", "share_of_atoms": 0.333, "formation_energy_eV_per_atom": -0.26, "structure_is_from": "the Materials Project"}, {"formula": "Ba2Sn", "space_group": "Pnma", "share_of_atoms": 0.167, "formation_energy_eV_per_atom": -0.769, "structure_is_from": "the Materials Project"}], "energy_above_that_mixture_meV_per_atom": 65}, "notes_on_the_results": {"notes": ["DFT reaches this structure both by itself and after a learned potential has taken the relaxation's first steps. No distortion of lower symmetry was looked for, except any that an order of spins or orbitals brings, so the crystal may be unstable against one.", "DFT often gives a metal weak moments that the real one lacks, so this one's may not be real."]}, "run_times": {"relaxation_and_ground_state": ["The learned potential PET-MAD, first guess at the structure, which DFT may not use (9 atoms): 13 s on 4 vCPUs (AMD EPYC).", "r²SCAN single point, 3 runs (9 atoms): from 10 s (30 k-points, spin-polarised) to 16 s (36 k-points, spin-polarised) on 4 vCPUs (AMD EPYC), summing to 37 s.", "r²SCAN single point, 11 runs: from 9 s (9 atoms, 120 k-points, spin-polarised, light settings) to 36 s (9 atoms, 384 k-points, spin-polarised) on 16 vCPUs (AMD EPYC), summing to 2.6 min.", "r²SCAN relaxation, 5 runs (9 atoms): from 7 s (60 k-points, 3 steps) to 21 s (162 k-points, spin-polarised, 7 steps) on 16 vCPUs (AMD EPYC), summing to 72 s.", "r²SCAN single point with band energies (9 atoms, 384 k-points, bands at 234 k-points, spin-polarised): 31 s on 16 vCPUs (AMD EPYC).", "r²SCAN single point with density of states (9 atoms, 81 k-points, 648-point k-mesh for the density of states, spin-polarised): 17 s on 16 vCPUs (AMD EPYC).", "r²SCAN+SOC single point with density of states (9 atoms, 81 k-points, 648-point k-mesh for the density of states): 65 s on 16 vCPUs (AMD EPYC).", "Together these used 95 vCPU-minutes."]}}